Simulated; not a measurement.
{"formula": "Fe2O3", "space_group": "R-3c", "property": "the elastic constants, and the bulk, shear and Young's moduli", "method": {"name": "small strains, starting from the crystal as relaxed in revTPSS", "program": "VASP 6.6.1", "run_in": "revTPSS", "as_run": ["VASP strained the relaxed crystal, in revTPSS."], "in_general": "The cell is strained slightly along each independent direction, its atoms are relaxed, and the elastic constants are read from the stresses, in the ground state's own method and magnetic order. The moduli are Hill's means for a dense polycrystal at 0 K. They say how a perfect crystal gives at first, and nothing of when it yields or breaks. Our DFT code, VASP or ABINIT gives the forces and stresses, and our own scripts fit the constants to them. Outside our DFT code they also relax the atoms, and they correct VASP's stress for its cutoff."}, "notes": ["VASP strained the relaxed crystal, in revTPSS."], "values": {"bulk_modulus_in_GPa": 187, "shear_modulus_in_GPa": 77, "Young's_modulus_in_GPa": 203}, "structure": {"cell": {"a": 5.002, "c": 13.783}, "sites": [["Fe", "12c", 0, 0, 0.1445], ["O", "18e", 0.3079, 0, 0.25]], "relaxed_in": "revTPSS", "starting_structure": "a measured one from the Crystallography Open Database"}, "notes_on_the_results": {"notes": ["Elastic constants in GPa (atoms relaxed under strains of about 1%, x along a and y in the plane of a and b): C₁₁ = 305, C₁₂ = 145, C₁₃ = 128, C₃₃ = 276, C₄₄ = 73.5, C₁₄ = 10.3.", "A polycrystal, by Hill's mean: bulk modulus 187 GPa, shear modulus 77.0 GPa, Young's modulus 203 GPa, Poisson's ratio 0.32."]}, "run_times": {"this_calculation": ["VASP, revTPSS single point (10 atoms, 256 k-points, spin-polarised, light settings): 3.4 min on 4 vCPUs (AMD EPYC).", "The learned potential PET-OMat, finite-difference Hessian to precondition DFT's relaxation, 5 runs (10 atoms): 9 to 10 s each on 4 vCPUs (AMD EPYC), summing to 47 s.", "VASP, revTPSS relaxation in a fixed cell for the elastic constants, 4 runs (10 atoms, 8×8×8 k-mesh, spin-polarised): from 16 min (3 steps) to 2.2 h (4 steps) on 32 vCPUs, summing to 3.1 h.", "VASP, revTPSS relaxation in a fixed cell for the elastic constants (10 atoms, 8×8×8 k-mesh, spin-polarised, 2 steps): 97 min on 16 vCPUs (Intel Xeon).", "Together these used 125 vCPU-hours."]}}